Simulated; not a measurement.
{"formula": "Nb2GaC", "space_group": "P6_3/mmc", "property": "surface energy and work function", "of": {"face": "(1 0 -1 1)", "termination": "half a plane of C, with Ga at 0.22 Å beneath it as cut"}, "method": {"name": "r²SCAN on a slab", "program": "dft", "known_error": "In our r²SCAN tests, work functions were 0.2 eV too low on average and up to 0.7 (37 faces of 16 crystals), and five elements' mean surface energies within 21% of measurement; compounds' are untested."}, "notes": ["The surface stress is rough: in our test on one face of a metal, it went from 0.8 to 1.9 N/m with the mesh and the thickness.", "The cut leaves half of one plane on each side, and a face that ends in a whole plane can have very different values.", "The cut breaks 25.4 Nb–Nb (3.04 to 3.14 Å), 11.5 Nb–C (2.18 Å), 9.2 Ga–Ga (3.14 Å) and 9.2 Nb–Ga (2.83 Å) bonds per nm², for the two new faces together.", "The slab is bare and stoichiometric. A learned potential (PET-OMat) chose its cut and starting positions, from which r²SCAN relaxed it. A reconstruction may have been missed, and no other thickness was tried."], "values": {"surface_energy_J_per_m2": 2.23, "work_function_eV": 4.28, "tensile_surface_stress_averaged_over_directions_N_per_m": 1.2, "outer_atoms_move_out_from_slab_middle_A": {"C": -0.23}}, "structure": {"cell": {"a": 3.139, "c": 13.551}, "sites": [["Nb", "4f", "1/3", "2/3", 0.59], ["Ga", "2c", "1/3", "2/3", 0.25], ["C", "2a", 0, 0, 0]], "relaxed_in": "r²SCAN", "starting_structure": "a calculated one from the Materials Project", "slab": {"atoms": 64, "thickness_A": 10.7, "surface_cell": {"a": 6.28, "b": 13.91, "gamma": 83.5}}}, "ground_state": {"method": "r²SCAN", "program": "dft", "energy_above_hull_meV_per_atom": 0, "magnetic_order": "none"}, "notes_on_the_results": {"notes": ["Another cut of this face gives 2.31 J/m², as the mean of its two sides."]}, "run_times": {"this_property": ["The learned potential PET-OMat, first guess at the structure, which DFT may not use (8 atoms): 9 s on 4 vCPUs (AMD EPYC).", "The learned potential PET-OMat, screening and relaxations of candidate slabs, 3 runs (at most 112 atoms): from 59 s (1 face) to 3.6 min (13 faces) on 16 vCPUs (AMD EPYC), summing to 5.7 min.", "r²SCAN relaxation in a fixed cell (8 atoms, 144 k-points, cell with vacuum, 4 steps): 38 s on 4 vCPUs (Intel Xeon).", "r²SCAN relaxation in a fixed cell, 4 runs (cell with vacuum): from 3.6 min (32 atoms, 36 k-points, 5 steps) to 20 min (64 atoms, 18 k-points, 7 steps) on 16 vCPUs, summing to 42 min.", "r²SCAN single point, 4 runs (8 atoms): from 12 s (1,620 k-points) to 1.7 min (1,800 k-points) on 4 vCPUs (Intel Xeon), summing to 3.4 min.", "r²SCAN single point, 6 runs: from 35 s (16 atoms, 864 k-points) to 3.4 min (64 atoms, 36 k-points, cell with vacuum) on 16 vCPUs (AMD EPYC), summing to 9.3 min.", "Together these used 16 vCPU-hours.", "These runs were for 5 cuts of its faces together."]}}